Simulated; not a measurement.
{"formula": "BaSr3Ir", "space_group": "Pmn2_1", "property": "Bader charges", "method": {"name": "r²SCAN+rVV10, with Bader's analysis of the density", "program": "our DFT code", "known_error": "In our tests on over 100 crystals, our DFT code's and VASP's mean charges of an element differed by 0.01 e in the median, and by about 0.3 e at most, in perchlorates, where our DFT code's match a calculation with all the electrons."}, "notes": ["Sites are numbered by element in the order of the structure's list, and are given only where an element's atoms differ by 0.05 e or more.", "A Bader charge is not an oxidation state: in a salt it's usually smaller, and in an alloy it also counts how the atoms share the space.", "Our own script averages the atoms' charges, and gives any maximum of the density on a bond between two like atoms of a non-metal or metalloid to those atoms.", "Electrons between the atoms, as in an electride, count as an atom's unless the density has a maximum there.", "The values leave out spin–orbit coupling."], "caution": "The crystal's structure or ground state is in some doubt; see the notes after the results.", "structure": {"cell": {"a": 8.54, "b": 7.46, "c": 7.089}, "sites": [["Ba", "2a", 0, 0.1811, 0], ["Sr", "2a", 0, 0.8094, 0.4705], ["Sr", "4b", 0.25, 0.3442, 0.4821], ["Ir", "2a", 0, 0.4939, 0.2269]], "relaxed_in": "r²SCAN+rVV10", "starting_structure": "a calculated one from the Alexandria database"}, "values": {"mean_charges_e": {"Ba": 0.71, "Sr": 0.71, "Ir": -2.83}, "charges_of_unlike_sites_e": {"Sr1": 0.32, "Sr2": 0.9}, "mean_basin_volumes_Å3": {"Ba": 44.9, "Sr": 40.4, "Ir": 59.7}}, "ground_state": {"method": "r²SCAN+rVV10", "program": "our DFT code", "energy_above_hull_meV_per_atom": 22, "magnetic_order": "none"}, "notes_on_the_results": {"notes": ["The remaining notes are on the crystal's structure and ground state.", "Another structure of this formula, one from OQMD in space group P2_1, lies 6 meV per atom below the crystal."]}, "run_times": {"this_property": ["Our DFT code, r²SCAN+rVV10 single point with Bader charges (10 atoms, 200 k-points): 22 s on 16 vCPUs (Intel Xeon)."]}}